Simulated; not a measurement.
{"formula": "SiO2", "space_group": "C2/m", "property": "spin–orbit splittings at the band edges", "method": {"name": "r²SCAN with spin–orbit coupling", "program": "dft", "known_error": "In our tests on 11 semiconductors with no atom heavier than tellurium, r²SCAN's split-off energies were typically 5% under the measured ones (in Carrier and Wei, arXiv:cond-mat/0403409), while its gaps are usually too narrow, and its spin splittings have had only one test against measurement (Sakano et al., arXiv:1205.3005)."}, "notes": ["The bands, and so the gap, were made self-consistent with spin–orbit coupling, with no atom moved.", "The crystal has an inversion, which with time reversal keeps every level twofold, so no band's spins are split.", "The remaining notes are on the crystal's structure and ground state.", "A real form can lie above another if it is made at high pressure or temperature. DFT can also misrank two forms, as r²SCAN puts rutile above anatase, and hcp Co above bcc.", "The gap in r²SCAN is typically 20 to 30% too narrow, by our tests."], "caution": "The crystal's structure or ground state is in some doubt; see the notes after the results.", "values": {"r²SCAN_gap_without_the_coupling_eV": 6.6, "r²SCAN_gap_with_the_coupling_eV": 6.6, "valence_top_at": "Γ", "conduction_bottom_at": "Γ", "valence_spin_splitting_meV": 0, "valence_spin_splitting_coefficient_α_eV_Å": 0, "conduction_spin_splitting_meV": 0, "conduction_spin_splitting_coefficient_α_eV_Å": 0}, "measured": ["Measured on SiO2 (amorphous, fused silica): band gap 9.0 eV (298 K).", "Measured on SiO2 (quartz, P3121): band gap 9.0 eV (approximate).", "Measured on SiO2 (phase not stated): band gap 9.0 eV (indirect)."], "structure": {"cell": {"a": 18.711, "b": 13.549, "c": 7.631, "beta": 101.29}, "sites": [["Si", "8j", 0.0147, 0.1123, 0.8006], ["Si", "8j", 0.1449, 0.1151, 0.3991], ["Si", "8j", 0.1625, 0.2044, 0.7686], ["Si", "8j", 0.246, 0.114, 0.1211], ["O", "4g", 0, 0.1232, 0], ["O", "4i", 0.0401, 0, 0.7704], ["O", "4i", 0.1576, 0, 0.4491], ["O", "4i", 0.2695, 0, 0.1503], ["O", "8j", 0.0589, 0.1379, 0.3404], ["O", "8j", 0.0774, 0.1877, 0.7714], ["O", "8j", 0.1778, 0.1803, 0.5722], ["O", "8j", 0.1827, 0.3184, 0.8162], ["O", "8j", 0.185, 0.1423, 0.2366], ["O", "8j", 0.2123, 0.1328, 0.9125]], "relaxed_in": "r²SCAN", "starting_structure": "a measured one from the Crystallography Open Database"}, "ground_state": {"method": "r²SCAN", "program": "dft", "energy_above_hull_meV_per_atom": 20, "magnetic_order": "none"}, "notes_on_the_results": {"notes": ["Without the coupling, neither edge is a threefold level that lies clear of the other bands, so no split-off energy is given.", "The remaining notes are on the crystal's structure and ground state.", "The crystal lies 20 meV per atom above another structure of this formula, a measured one (COD 9005017) in space group P3_221."]}, "run_times": {"this_property": ["r²SCAN+SOC single point with band energies (48 atoms, 12 k-points, with a search for the band edges over many further k-points): 41 s on 16 vCPUs (AMD EPYC)."]}}